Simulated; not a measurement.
{"film": "amorphous In–Ga–Zn oxide (In:Ga:Zn = 5:1:3)", "defect": "an added O₂ molecule", "method": "Plane-wave PAW DFT in our DFT code, at the one k-point (¼, ¼, ¼) and at the film's own fixed lattice. r²SCAN found the structures, with the middle of a smooth cutoff at 330 eV in the searches and then at 540 eV. HSE06, DD-PBE0 and HISS are single points at those structures, at 510 eV. DD-PBE0 has 1/ε∞ = 0.255 of exact exchange, by the film's calculated ε∞, and HISS is a double range-separated hybrid. An even number of electrons was relaxed without spin, and then tested for a lower magnetic state in r²SCAN, but not in the hybrids. \"HSE06, relaxed\" is no single point, but has each structure converged again in HSE06. At each charge DFT relaxed starting structures about the site. Where a first round of those gave a form of the wanted sort, with an even number of electrons, a learned potential proposed more. The lowest form of that sort was taken, which needn't be the lowest in the cell. Where hops were searched, it then settled, step by step, into any lower minimum that it reaches with its charge kept, either over less than 0.2 eV or, if that minimum is no hop away, by a way no higher than its lowest hop. The film wasn't annealed about it. The two added O stay bonded: as a molecule at 0, a superoxide at −1 and a peroxide at −2. Unlike other even forms, the molecule was relaxed with spin, as a triplet, and has to keep at least 1.4 of its spin of 2 on its own atoms. Two separate added O may lie lower, and so may the charge −4, as two oxide ions. The first starts lay within about 3.5 Å of the chosen O, and were followed wherever they relaxed to. No dispersion correction was added, which would lower a molecule's energy in the film. Its turning and rattling are treated as harmonic vibrations, which is crude in a wide void. A formation energy has the Fermi level at the same method's conduction edge, counts O from ½O₂ at rest, and has Kumagai and Oba's correction for a charge's images. A level (q/q′) is the Fermi level at which those charges' lowest forms tie. Unless they say otherwise, levels are counted from the same method's conduction edge in the perfect cell, with its atoms at rest, so a positive one is in the band. The valence edge is that cell's highest filled level, and a level under it means that the holes would rather be in the band. Two charges' forms may lie at different places, and what is calculated from both then includes the energy of that move. A site that has no such form, as one that traps nothing, has no value. Two sites that lead to one form count once. Each quantity is over the sites that have it in all the methods shown, if there are at least four, and a method that lacks over a fifth of its sites isn't shown. Any groups are by the metals about the defect's anion, or for a level or a filling about the O that was taken out.", "film's_making": "The film is modelled by 6 cubic, periodic and stoichiometric cells of 168 atoms, with no surface and no hydrogen of their own. A learned potential cooled each from a melt, at 10 K/ps from 1,900 to 700 K, at no pressure. 2 more of this film's cells were dropped for beginning to crystallise. r²SCAN relaxed the cells to zero pressure, though a cube keeps a shear stress of about 1 GPa, and aged them: it put a vacancy (neutral, and +2) or a proton at each O, or a hydride beside each metal atom, relaxed, undid that and relaxed again, and kept any form that was over 0.04 eV lower with no O–O or metal–metal bond. A wider search can still find lower ones. A sputtered or ALD film isn't made so, and its structure may differ.", "known_errors": {"levels": "At 30 sites of ten such defects in three compositions, r²SCAN's search was repeated with up to twice the starts and other random shakes. Of their 55 forms, 51 kept their energy within 0.05 eV. The other four differed by 0.3 to 0.5 eV (20 to 35% of r²SCAN's mean gap), two each way, so a search can miss a lower form. In cells four times as large, relaxed again in r²SCAN at the lower cutoff and with no new search, 55 formation energies moved by 0.13 eV, and 39 levels by 0.12 (root mean squares; both about 9% of that gap). Those of charged added O, of two holes and of two trapped electrons moved by up to 0.5. At the same structures, 16 r²SCAN levels differed in VASP by 0.04 eV, and 47 formation energies by 0.08 (root mean squares; 3 and 6% of that gap). From each method's conduction edge, 27 two-electron levels of added O, and of N, F or Cl in an O's place, lay on average 0.60 eV higher in r²SCAN than in the RPA with G₀W₀'s edge, and 0.42 higher in HSE06 (20 and 14% of G₀W₀'s gap). DD-PBE0's and HISS's differed from the RPA's by 2 and 4% of it (root mean squares)."}, "lab_check": {"levels": "No energy or level of this defect in an amorphous film was compared with a measurement, so those and their trends with composition are unchecked. We found no sound measured energy of a peroxide of In, Ga or Zn. In crystals, the enthalpies of making Li₂O₂, SrO₂ and BaO₂ from their metals' oxides and O₂ were compared with measured ones, at 298 K and with r²SCAN's harmonic modes. HSE06's were too high by 0.29 eV for each added O (a root mean square; 49% of their size), which misses our bar of 0.2 eV, DD-PBE0's by 49%, HISS's by 41% and r²SCAN's by 27%. HSE06's changes between metals were off by 17% of the measured changes, within our bar of 50%. HSE06's gap of amorphous InGaZnO₄ is 21% under measured ones, and DD-PBE0's and HISS's are 8 to 9% over."}, "density_g/cm³": 6.31, "sites": "6 in 6 cells, each an O that was chosen beside its cell's widest void", "of_which_are_in_a_lower_form_of_their_cell,_to_which_the_defect_led,_and_needn't_be_typical": 1, "of_which_had_their_hops_searched,_and_so_could_settle_lower": 6, "mean_gap_eV": {"r²SCAN": 1.02, "HSE06": 2.08, "DD-PBE0": 2.82, "HISS": 2.99, "HSE06, relaxed": 2.13}, "sites_with_a_form_from_r²SCAN's_search,_by_charge": {"0": 6, "−1": 6, "−2": 6}, "sites_with_both_even_charges,_by_the_stablest_at_the_conduction_edge": {"r²SCAN": {"−2": 3, "−1": 2, "0": 1}, "HSE06": {"−2": 3, "−1": 3}, "DD-PBE0": {"−2": 6}, "HISS": {"−2": 6}, "HSE06, relaxed": {"−2": 3, "−1": 2}}, "the level (0/−2) from the conduction edge, in eV": {"sites": 5, "mean": {"r²SCAN": -0.15, "HSE06": -0.37, "DD-PBE0": -0.7, "HISS": -0.84, "HSE06, relaxed": -0.4}, "standard_deviation": {"r²SCAN": 0.28, "HSE06": 0.34, "DD-PBE0": 0.34, "HISS": 0.38, "HSE06, relaxed": 0.33}, "least": {"r²SCAN": -0.46, "HSE06": -0.68, "DD-PBE0": -1.01, "HISS": -1.17, "HSE06, relaxed": -0.71}, "most": {"r²SCAN": 0.25, "HSE06": 0.09, "DD-PBE0": -0.23, "HISS": -0.37, "HSE06, relaxed": 0.05}}, "the level (0/−1) from the conduction edge, in eV": {"sites": 6, "mean": {"r²SCAN": -0.33, "HSE06": -0.59, "DD-PBE0": -0.92, "HISS": -1.1, "HSE06, relaxed": -0.61}, "standard_deviation": {"r²SCAN": 0.32, "HSE06": 0.4, "DD-PBE0": 0.4, "HISS": 0.45, "HSE06, relaxed": 0.36}, "least": {"r²SCAN": -0.78, "HSE06": -1.14, "DD-PBE0": -1.49, "HISS": -1.75, "HSE06, relaxed": -1.08}, "most": {"r²SCAN": 0.06, "HSE06": -0.11, "DD-PBE0": -0.43, "HISS": -0.57, "HSE06, relaxed": -0.15}}, "the level (−1/−2) from the conduction edge, in eV": {"sites": 5, "mean": {"r²SCAN": 0.05, "HSE06": -0.11, "DD-PBE0": -0.43, "HISS": -0.54, "HSE06, relaxed": -0.16}, "standard_deviation": {"r²SCAN": 0.24, "HSE06": 0.31, "DD-PBE0": 0.3, "HISS": 0.37, "HSE06, relaxed": 0.3}, "least": {"r²SCAN": -0.14, "HSE06": -0.41, "DD-PBE0": -0.73, "HISS": -0.95, "HSE06, relaxed": -0.41}, "most": {"r²SCAN": 0.43, "HSE06": 0.29, "DD-PBE0": -0.03, "HISS": -0.16, "HSE06, relaxed": 0.25}}, "the correlation energy U, which is the second electron's level less the first's, in eV": {"sites": 5, "mean": {"r²SCAN": 0.4, "HSE06": 0.52, "DD-PBE0": 0.53, "HISS": 0.6, "HSE06, relaxed": 0.48}, "standard_deviation": {"r²SCAN": 0.22, "HSE06": 0.31, "DD-PBE0": 0.32, "HISS": 0.4, "HSE06, relaxed": 0.25}, "least": {"r²SCAN": 0.11, "HSE06": 0.09, "DD-PBE0": 0.1, "HISS": 0.08, "HSE06, relaxed": 0.11}, "most": {"r²SCAN": 0.64, "HSE06": 0.94, "DD-PBE0": 0.96, "HISS": 1.18, "HSE06, relaxed": 0.77}}, "the formation energy at charge 0, in eV": {"sites": 6, "mean": {"r²SCAN": 0.69, "HSE06": 1.22, "DD-PBE0": 1.21, "HISS": 1.16, "HSE06, relaxed": 1.18}, "standard_deviation": {"r²SCAN": 0.4, "HSE06": 0.52, "DD-PBE0": 0.52, "HISS": 0.59, "HSE06, relaxed": 0.5}, "least": {"r²SCAN": 0.3, "HSE06": 0.68, "DD-PBE0": 0.66, "HISS": 0.48, "HSE06, relaxed": 0.64}, "most": {"r²SCAN": 1.26, "HSE06": 1.86, "DD-PBE0": 1.85, "HISS": 1.83, "HSE06, relaxed": 1.81}}, "the formation energy at charge −1, in eV": {"sites": 6, "mean": {"r²SCAN": 0.36, "HSE06": 0.63, "DD-PBE0": 0.29, "HISS": 0.06, "HSE06, relaxed": 0.57}, "standard_deviation": {"r²SCAN": 0.26, "HSE06": 0.29, "DD-PBE0": 0.29, "HISS": 0.31, "HSE06, relaxed": 0.31}, "least": {"r²SCAN": 0.07, "HSE06": 0.27, "DD-PBE0": -0.07, "HISS": -0.39, "HSE06, relaxed": 0.18}, "most": {"r²SCAN": 0.79, "HSE06": 1.07, "DD-PBE0": 0.72, "HISS": 0.48, "HSE06, relaxed": 1.03}}, "the formation energy at charge −2, in eV": {"sites": 5, "mean": {"r²SCAN": 0.47, "HSE06": 0.59, "DD-PBE0": -0.07, "HISS": -0.39, "HSE06, relaxed": 0.49}, "standard_deviation": {"r²SCAN": 0.3, "HSE06": 0.25, "DD-PBE0": 0.24, "HISS": 0.23, "HSE06, relaxed": 0.27}, "least": {"r²SCAN": 0.11, "HSE06": 0.29, "DD-PBE0": -0.37, "HISS": -0.63, "HSE06, relaxed": 0.13}, "most": {"r²SCAN": 0.83, "HSE06": 0.96, "DD-PBE0": 0.29, "HISS": -0.05, "HSE06, relaxed": 0.85}}}